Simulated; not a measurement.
{"formula": "CuSc2InS4", "space_group": "Cmcm", "property": "electric field gradients and quadrupole couplings", "method": {"name": "r²SCAN", "program": "dft", "known_error": "In our tests on 74 crystals, 83 quadrupole couplings of various elements lay typically 10% from the measured ones, and within 25% four times in five, though small ones can be far off."}, "notes": ["The gradients are for atoms at rest. Vzz is the tensor's principal value of largest size. A coupling is the size of eQVzz/h, for the isotope's tabulated quadrupole moment Q (Stone, IAEA, INDC(NDS)-0833, 2021). A site's number counts its element's sites in the structure's order.", "Spin–orbit coupling is left out, which can move the gradients at and beside In. In our tests it moved some heavy elements' by next to nothing, and Bi's in Bi₂Se₃ by over half.", "The remaining notes are on the crystal's structure and ground state.", "r²SCAN puts Cu's and Ag's filled d levels too high, so such a compound's gap is typically 0.6 to 1.1 eV too narrow, and can close."], "caution": "Some of these results are doubtful; see the notes after them.", "values": {"sites": {"Cu": {"Vzz_1e21_V_per_m2": -2.11, "asymmetry": 0.9, "Vzz_axis": "along a", "isotope": "63Cu", "quadrupole_coupling_size_MHz": 11.2, "highest_NQR_line_MHz": 6.33}, "Sc": {"Vzz_1e21_V_per_m2": 0.62, "asymmetry": 0.67, "isotope": "45Sc", "quadrupole_coupling_size_MHz": 3.32, "highest_NQR_line_MHz": 0.678}, "In": {"Vzz_1e21_V_per_m2": 3.85, "asymmetry": 0.28, "isotope": "115In", "quadrupole_coupling_size_MHz": 71.9, "highest_NQR_line_MHz": 11.9}, "S1": {"Vzz_1e21_V_per_m2": -2.52, "asymmetry": 0.47, "isotope": "33S", "quadrupole_coupling_size_MHz": 4.22, "highest_NQR_line_MHz": 2.19}, "S2": {"Vzz_1e21_V_per_m2": -2.91, "asymmetry": 0.86, "isotope": "33S", "quadrupole_coupling_size_MHz": 4.88, "highest_NQR_line_MHz": 2.72}, "S3": {"Vzz_1e21_V_per_m2": 2.43, "asymmetry": 0.65, "isotope": "33S", "quadrupole_coupling_size_MHz": 4.08, "highest_NQR_line_MHz": 2.18}}}, "structure": {"cell": {"a": 3.753, "b": 12.985, "c": 13.232}, "sites": [["Cu", "4c", 0, 0.1678, 0.25], ["Sc", "8f", 0, 0.3671, 0.5633], ["In", "4c", 0, 0.8912, 0.25], ["S", "4a", 0, 0, 0], ["S", "4c", 0, 0.5671, 0.25], ["S", "8f", 0, 0.2609, 0.105]], "relaxed_in": "r²SCAN", "starting_structure": "a calculated one from the Alexandria database"}, "ground_state": {"method": "r²SCAN", "program": "dft", "energy_above_hull_meV_per_atom": 77, "magnetic_order": "none"}, "notes_on_the_results": {"notes": ["By Löwdin's projections, Cu's d orbitals hold 9.74 electrons, and dxy + dx²−y² − (dxz + dyz)/2 − dz² is −0.02, with z along the axis of Vzz. These counts move charge from anions to cations, so they compare only between sites with like neighbours, and to about 0.03 electron. A positive imbalance makes Vzz more positive, but uneven p orbitals, which aren't counted, often outweigh it.", "Where the asymmetry is near 1, Vzz's sign and axis say little."]}, "run_times": {"this_property": ["r²SCAN single point with electric field gradients (16 atoms, 180 k-points): 25 s on 4 vCPUs (AMD EPYC).", "r²SCAN single point (16 atoms, 180 k-points): 40 s on 4 vCPUs (AMD EPYC).", "Together these used 4.3 vCPU-minutes."]}}